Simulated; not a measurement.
{"series": "A metal's adatom takes a ligand from the terrace and desorbs (the metal and its face: Ru on Ru(0001); the element that it takes: Cl; the atoms of that element that it already has: 1; its other ligands, which are O atoms: 2)", "what_changes": "the atoms of that element on the cell's terrace", "about": "These values are gathered from the members' own records, and the series may have further members that aren't given here. A pair of members is compared in the methods that have both. The methods disagree on it if two put it in opposite orders, each by more than any stated margin, and it's otherwise too close to tell if one is within that margin. Signs are counted likewise. A percentage is null where the mean size is within the margin. Agreement between methods doesn't show that they're right.", "quantities": [{"quantity": "the barrier to the ligand's uptake, from the lowest earlier minimum, in eV", "methods_and_checks": ["Plane-wave PAW DFT on slabs in the DFT code, with no zero-point terms. A learned potential proposed the structures, r²SCAN+rVV10 converged them, and any other method is a single point on those. This sort of step hasn't been checked against measurements. In a related check of 14 measured bonds of H, O, Cl and I atoms to metals, r²SCAN+rVV10 overbound by a mean 12% (28% in the four with a halogen), where RPBE erred by 5%. RPBE has no dispersion term, so can put a state that dispersion binds, as it does a large adsorbed molecule, far too high. The methods' agreement is therefore also counted without it. Each member's path starts from just one arrangement. So a difference of several tenths of an eV, or as much as a barrier itself, may only reflect the side from which the ligand comes, or a missed path."], "members": [{"member": "1", "note": "The path rises with no saddle."}, {"member": "4", "note": "Its own record lists a doubt. One of its adsorbed product's ligands still sits in a hollow of the terrace. The barrier counts from before a move of 3.9 Å to the path's start, whose own saddle wasn't located. Its path ends 0.29 eV above the lowest adsorbed product found. ", "r²SCAN+rVV10": 0.5, "rev-vdW-DF2": 0.53, "RPBE": 0.66}, {"member": "6", "note": "The barrier's saddle is that of the approach across the terrace, with the new bond's atoms still 3.8 Å apart.", "r²SCAN+rVV10": 0.07, "rev-vdW-DF2": 0.1, "RPBE": 0.04}], "agreement": {"margin": 0.03, "all methods but RPBE": {"on_each_member's_sign": {"agree": 2, "disagree": 0}, "on_each_pair's_order": {"agree": 1, "disagree": 0}}, "all methods": {"on_each_member's_sign": {"agree": 2, "disagree": 0}, "on_each_pair's_order": {"agree": 1, "disagree": 0}}, "rev-vdW-DF2 against r²SCAN+rVV10": {"on_each_member's_sign": {"agree": 2, "disagree": 0}, "on_each_pair's_order": {"agree": 1, "disagree": 0}, "mean_difference": 0.03, "mean_absolute_difference_as_percent_of_the_mean_size": 10.5, "mean_absolute_difference_in_changes_between_members_as_percent_of_their_mean_size": 0.0}, "RPBE against r²SCAN+rVV10": {"on_each_member's_sign": {"agree": 2, "disagree": 0}, "on_each_pair's_order": {"agree": 1, "disagree": 0}, "mean_difference": 0.065, "mean_absolute_difference_as_percent_of_the_mean_size": 33.3, "mean_absolute_difference_in_changes_between_members_as_percent_of_their_mean_size": 44.2}}}, {"quantity": "the reaction energy of the ligand's uptake, to the lowest adsorbed product found, in eV", "methods_and_checks": ["Plane-wave PAW DFT on slabs in the DFT code, with no zero-point terms. A learned potential proposed the structures, r²SCAN+rVV10 converged them, and any other method is a single point on those. This sort of step hasn't been checked against measurements. In a related check of 14 measured bonds of H, O, Cl and I atoms to metals, r²SCAN+rVV10 overbound by a mean 12% (28% in the four with a halogen), where RPBE erred by 5%. RPBE has no dispersion term, so can put a state that dispersion binds, as it does a large adsorbed molecule, far too high. The methods' agreement is therefore also counted without it."], "members": [{"member": "1", "note": "Its own record lists a doubt.", "r²SCAN+rVV10": 0.34, "rev-vdW-DF2": 0.37, "RPBE": 0.52}, {"member": "4", "note": "Its own record lists a doubt. One of its adsorbed product's ligands still sits in a hollow of the terrace.", "r²SCAN+rVV10": -0.03, "rev-vdW-DF2": 0.03, "RPBE": 0.13}, {"member": "6", "r²SCAN+rVV10": -0.1, "rev-vdW-DF2": -0.12, "RPBE": -0.06}], "agreement": {"margin": 0.03, "all methods but RPBE": {"on_each_member's_sign": {"agree": 2, "disagree": 0, "too_close_to_tell": 1}, "on_each_pair's_order": {"agree": 3, "disagree": 0}}, "all methods": {"on_each_member's_sign": {"agree": 2, "disagree": 0, "too_close_to_tell": 1}, "on_each_pair's_order": {"agree": 3, "disagree": 0}}, "rev-vdW-DF2 against r²SCAN+rVV10": {"on_each_member's_sign": {"agree": 2, "disagree": 0, "too_close_to_tell": 1}, "on_each_pair's_order": {"agree": 3, "disagree": 0}, "mean_difference": 0.0233, "mean_absolute_difference_as_percent_of_the_mean_size": 23.4, "mean_absolute_difference_in_changes_between_members_as_percent_of_their_mean_size": 18.2}, "RPBE against r²SCAN+rVV10": {"on_each_member's_sign": {"agree": 2, "disagree": 0, "too_close_to_tell": 1}, "on_each_pair's_order": {"agree": 3, "disagree": 0}, "mean_difference": 0.127, "mean_absolute_difference_as_percent_of_the_mean_size": 80.9, "mean_absolute_difference_in_changes_between_members_as_percent_of_their_mean_size": 31.8}}}, {"quantity": "the desorption energy of the lowest adsorbed product found, in eV", "methods_and_checks": ["Plane-wave PAW DFT on slabs in the DFT code, with no zero-point terms. A learned potential proposed the structures, r²SCAN+rVV10 converged them, and any other method is a single point on those. This sort of step hasn't been checked against measurements. In a related check of 14 measured bonds of H, O, Cl and I atoms to metals, r²SCAN+rVV10 overbound by a mean 12% (28% in the four with a halogen), where RPBE erred by 5%. RPBE has no dispersion term, so can put a state that dispersion binds, as it does a large adsorbed molecule, far too high. The methods' agreement is therefore also counted without it."], "members": [{"member": "1", "note": "Its own record lists a doubt.", "r²SCAN+rVV10": 6.21, "rev-vdW-DF2": 5.5, "RPBE": 3.5}, {"member": "4", "note": "Its own record lists a doubt. One of its adsorbed product's ligands still sits in a hollow of the terrace.", "r²SCAN+rVV10": 6.14, "rev-vdW-DF2": 5.44, "RPBE": 3.31}, {"member": "6", "r²SCAN+rVV10": 4.83, "rev-vdW-DF2": 4.33, "RPBE": 2.3}], "agreement": {"margin": 0.03, "all methods but RPBE": {"on_each_member's_sign": {"agree": 3, "disagree": 0}, "on_each_pair's_order": {"agree": 3, "disagree": 0}}, "all methods": {"on_each_member's_sign": {"agree": 3, "disagree": 0}, "on_each_pair's_order": {"agree": 3, "disagree": 0}}, "rev-vdW-DF2 against r²SCAN+rVV10": {"on_each_member's_sign": {"agree": 3, "disagree": 0}, "on_each_pair's_order": {"agree": 3, "disagree": 0}, "mean_difference": -0.637, "mean_absolute_difference_as_percent_of_the_mean_size": 11.1, "mean_absolute_difference_in_changes_between_members_as_percent_of_their_mean_size": 15.2}, "RPBE against r²SCAN+rVV10": {"on_each_member's_sign": {"agree": 3, "disagree": 0}, "on_each_pair's_order": {"agree": 3, "disagree": 0}, "mean_difference": -2.69, "mean_absolute_difference_as_percent_of_the_mean_size": 47.0, "mean_absolute_difference_in_changes_between_members_as_percent_of_their_mean_size": 21.7}}}, {"quantity": "the reaction energy, to the product in the gas, in eV", "methods_and_checks": ["Plane-wave PAW DFT on slabs in the DFT code, with no zero-point terms. A learned potential proposed the structures, r²SCAN+rVV10 converged them, and any other method is a single point on those. This sort of step hasn't been checked against measurements. In a related check of 14 measured bonds of H, O, Cl and I atoms to metals, r²SCAN+rVV10 overbound by a mean 12% (28% in the four with a halogen), where RPBE erred by 5%. RPBE has no dispersion term, so can put a state that dispersion binds, as it does a large adsorbed molecule, far too high. The methods' agreement is therefore also counted without it."], "members": [{"member": "1", "note": "Its own record lists a doubt.", "r²SCAN+rVV10": 6.54, "rev-vdW-DF2": 5.88, "RPBE": 4.01}, {"member": "4", "note": "Its own record lists a doubt. One of its adsorbed product's ligands still sits in a hollow of the terrace.", "r²SCAN+rVV10": 6.11, "rev-vdW-DF2": 5.47, "RPBE": 3.45}, {"member": "6", "r²SCAN+rVV10": 4.73, "rev-vdW-DF2": 4.21, "RPBE": 2.24}], "agreement": {"margin": 0.03, "all methods but RPBE": {"on_each_member's_sign": {"agree": 3, "disagree": 0}, "on_each_pair's_order": {"agree": 3, "disagree": 0}}, "all methods": {"on_each_member's_sign": {"agree": 3, "disagree": 0}, "on_each_pair's_order": {"agree": 3, "disagree": 0}}, "rev-vdW-DF2 against r²SCAN+rVV10": {"on_each_member's_sign": {"agree": 3, "disagree": 0}, "on_each_pair's_order": {"agree": 3, "disagree": 0}, "mean_difference": -0.607, "mean_absolute_difference_as_percent_of_the_mean_size": 10.5, "mean_absolute_difference_in_changes_between_members_as_percent_of_their_mean_size": 7.7}, "RPBE against r²SCAN+rVV10": {"on_each_member's_sign": {"agree": 3, "disagree": 0}, "on_each_pair's_order": {"agree": 3, "disagree": 0}, "mean_difference": -2.56, "mean_absolute_difference_as_percent_of_the_mean_size": 44.2, "mean_absolute_difference_in_changes_between_members_as_percent_of_their_mean_size": 9.4}}}]}